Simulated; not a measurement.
{"film": "amorphous In–Ga–Zn oxide (In:Ga:Zn = 3:2:1)", "defect": "none", "method": "Plane-wave PAW DFT in VASP 6.6.1, with the potentials In_d, Ga_d_GW, Zn, O and H, at 450 eV, in a periodic amorphous cell of about 72 metal atoms, made self-consistent at the one k-point (¼, ¼, ¼). Each run begins with a rough one in PBEsol, which in a charged cell gives a BRMIX warning, as it starts from neutral atoms. Every run is a single point at a structure that r²SCAN relaxed in our DFT code, in a cell that a learned potential had quenched. The O K edge is the absorption of X-rays by one O's 1s electron, in the dipole approximation, as the mean of three polarisations. The cell is made self-consistent, without spin, with a whole 1s electron or half of one taken from that O and from the cell, in the meta-GGA r²SCAN or LAK. With that density held, the empty levels are found at four special k-points. A line's energy is its level, plus the cost in total energy of the whole hole in the same functional, plus one constant for each method, which puts crystalline ZnO's highest peak at 537.6 eV, the median of seven published spectra, which span 1.1 eV. Lines are Gaussians, 1 eV wide at half height, and there are no vibrations or excitations of a second electron. Everything is for 528 to 548 eV. The edge is where the cross-section first reaches 0.25 Mb, the mean energy is weighted by it, and a peak is a maximum that stands out by 3% of the highest. An initial-state shift is the depth of r²SCAN's 1s level with no hole, less the mean in the perfect cell. The O were drawn at random. In, Ga and Zn count as bonded to O within 2.65, 2.35 and 2.5 Å, and to H within 2.45, 2.2 and 2.25, and H to O within 1.3.", "film's_making": "The film is modelled by 8 cubic, periodic and stoichiometric cells of 174 atoms, with no surface and no hydrogen of their own. A learned potential cooled each from a melt, at 10 K/ps from 1,900 to 700 K, at no pressure. r²SCAN relaxed the cells to zero pressure, though a cube keeps a shear stress of about 1 GPa, and aged them: it put a vacancy (neutral, and +2) or a proton at each O, or a hydride beside each metal atom, relaxed, undid that and relaxed again, and kept any form that was over 0.04 eV lower with no O–O or metal–metal bond. A wider search can still find lower ones. A sputtered or ALD film isn't made so, and its structure may differ.", "known_errors": "At three sites in r²SCAN with a whole hole, a 3×3×3 mesh in place of the four k-points changed the cross-section by 1% on average, and moved the edge and peaks by at most 0.1 eV, though a faint peak can come or go. No larger cell was tried, and no second code has repeated a spectrum.", "lab_check": "Six measured peaks of crystalline β-Ga₂O₃, In₂O₃ and Mg(OH)₂ were compared with our nearest ones. On the scale that we had fixed beforehand, from the highest peaks of ZnO and MgO, r²SCAN's with a whole hole were 1.0 eV off on average, or 30% of the peaks' spacing, which misses our bar of 15%. That matched different peaks of MgO, so after seeing the spectra we set the scale here on ZnO alone. On it the miss is 0.5 eV (15%) with a whole hole in either functional, which is no fresh test. Half a hole does as well on the oxides, but gives no separate first peak in the hydroxide. The heights weren't checked, and we found no measured spectrum of a film like these or of a defect.", "series": "O K edges: perfect cells of amorphous In–Ga–Zn oxide (In:Ga:Zn = 3:2:1)", "cell": {"name": "cell 2", "atoms": "In36 Ga24 Zn12 O102", "side_Å": 13.08, "film's_density_g/cm³": 6.15}, "atoms": [{"O": "atom 103", "neighbours_(and_how_many_O_each_metal_has)": "Ga at 1.80 Å (5 O), Zn at 2.03 Å (5 O), In at 2.11 Å (6 O)", "initial-state_shift_in_r²SCAN_eV": -0.88, "cross-section_in_Mb_at_every_0.5_eV_from_528_eV": {"r²SCAN, whole hole": "0.00 0.00 0.00 0.00 0.02 0.04 0.09 0.16 0.26 0.43 0.65 0.98 1.25 1.23 0.99 0.74 0.58 0.52 0.50 0.51 0.46 0.42 0.44 0.48 0.54 0.57 0.53 0.49 0.48 0.53 0.62 0.64 0.55 0.45 0.40 0.38 0.35 0.33 0.34 0.39 0.42"}, "peaks_in_eV_(and_Mb)": {"r²SCAN, whole hole": "534.2 (1.28), 540.4 (0.57), 543.3 (0.64)", "r²SCAN, half a hole": "534.3 (1.32), 540.3 (0.66), 543.3 (0.78)", "LAK, whole hole": "534.2 (1.32), 540.5 (0.53), 543.3 (0.64)"}, "edge_eV": {"r²SCAN, whole hole": 531.94, "r²SCAN, half a hole": 532.07, "LAK, whole hole": 531.85}, "mean_energy_eV": {"r²SCAN, whole hole": 538.75, "r²SCAN, half a hole": 538.99, "LAK, whole hole": 538.68}}, {"O": "atom 114", "neighbours_(and_how_many_O_each_metal_has)": "Zn at 1.94 Å (4 O), In at 2.09 Å (5 O), In at 2.10 Å (5 O)", "initial-state_shift_in_r²SCAN_eV": -0.3, "cross-section_in_Mb_at_every_0.5_eV_from_528_eV": {"r²SCAN, whole hole": "0.00 0.00 0.00 0.00 0.01 0.04 0.13 0.30 0.50 0.75 1.00 1.03 0.88 0.71 0.68 0.71 0.67 0.57 0.59 0.63 0.65 0.63 0.56 0.53 0.52 0.50 0.48 0.44 0.39 0.36 0.34 0.33 0.34 0.37 0.36 0.32 0.29 0.30 0.34 0.38 0.38"}, "peaks_in_eV_(and_Mb)": {"r²SCAN, whole hole": "533.3 (1.05), 535.5 (0.72), 538.0 (0.65), 544.6 (0.37)", "r²SCAN, half a hole": "533.9 (1.02), 538.1 (0.81), 540.3 (0.71), 544.2 (0.43)", "LAK, whole hole": "533.2 (1.05), 538.0 (0.63), 544.6 (0.36)"}, "edge_eV": {"r²SCAN, whole hole": 531.37, "r²SCAN, half a hole": 531.25, "LAK, whole hole": 531.31}, "mean_energy_eV": {"r²SCAN, whole hole": 538.21, "r²SCAN, half a hole": 538.33, "LAK, whole hole": 538.15}}, {"O": "atom 127", "neighbours_(and_how_many_O_each_metal_has)": "Ga at 2.00 Å (6 O), Zn at 2.02 Å (4 O), In at 2.19 Å (5 O), In at 2.35 Å (5 O)", "initial-state_shift_in_r²SCAN_eV": -0.38, "cross-section_in_Mb_at_every_0.5_eV_from_528_eV": {"r²SCAN, whole hole": "0.00 0.00 0.00 0.00 0.01 0.06 0.16 0.34 0.52 0.58 0.55 0.57 0.69 0.78 0.76 0.70 0.69 0.72 0.75 0.77 0.81 0.82 0.89 1.00 0.91 0.70 0.55 0.48 0.44 0.34 0.26 0.25 0.25 0.26 0.25 0.23 0.23 0.26 0.29 0.31 0.35"}, "peaks_in_eV_(and_Mb)": {"r²SCAN, whole hole": "532.4 (0.59), 534.6 (0.79), 539.5 (1.00)", "r²SCAN, half a hole": "532.6 (0.64), 539.5 (1.25)", "LAK, whole hole": "532.4 (0.56), 534.7 (0.78), 539.6 (0.94)"}, "edge_eV": {"r²SCAN, whole hole": 531.27, "r²SCAN, half a hole": 531.08, "LAK, whole hole": 531.24}, "mean_energy_eV": {"r²SCAN, whole hole": 538.28, "r²SCAN, half a hole": 538.53, "LAK, whole hole": 538.26}}, {"O": "atom 85", "neighbours_(and_how_many_O_each_metal_has)": "Ga at 1.83 Å (4 O), In at 2.10 Å (6 O), In at 2.20 Å (6 O)", "initial-state_shift_in_r²SCAN_eV": -0.43, "cross-section_in_Mb_at_every_0.5_eV_from_528_eV": {"r²SCAN, whole hole": "0.00 0.00 0.00 0.00 0.00 0.01 0.04 0.12 0.26 0.48 0.74 0.92 1.00 0.92 0.77 0.73 0.71 0.74 0.82 0.90 1.00 1.00 0.77 0.55 0.45 0.46 0.49 0.46 0.36 0.30 0.27 0.24 0.22 0.21 0.21 0.23 0.27 0.30 0.32 0.31 0.33"}, "peaks_in_eV_(and_Mb)": {"r²SCAN, whole hole": "534.0 (1.00), 538.2 (1.03), 541.1 (0.49)", "r²SCAN, half a hole": "534.4 (0.98), 538.3 (1.38), 540.9 (0.76)", "LAK, whole hole": "534.1 (1.01), 538.3 (0.98), 541.2 (0.47)"}, "edge_eV": {"r²SCAN, whole hole": 531.97, "r²SCAN, half a hole": 531.97, "LAK, whole hole": 531.98}, "mean_energy_eV": {"r²SCAN, whole hole": 538.14, "r²SCAN, half a hole": 538.48, "LAK, whole hole": 538.13}}, {"O": "atom 128", "neighbours_(and_how_many_O_each_metal_has)": "Zn at 1.96 Å (4 O), In at 1.99 Å (4 O), In at 2.07 Å (5 O)", "initial-state_shift_in_r²SCAN_eV": 0.03, "cross-section_in_Mb_at_every_0.5_eV_from_528_eV": {"r²SCAN, whole hole": "0.00 0.00 0.00 0.00 0.02 0.10 0.25 0.38 0.55 0.66 0.63 0.56 0.52 0.73 0.97 0.94 0.85 0.86 0.87 0.79 0.69 0.62 0.53 0.46 0.41 0.35 0.31 0.28 0.30 0.35 0.34 0.30 0.27 0.28 0.30 0.34 0.40 0.44 0.45 0.46 0.45"}, "peaks_in_eV_(and_Mb)": {"r²SCAN, whole hole": "532.6 (0.66), 535.1 (0.99), 542.6 (0.35)", "r²SCAN, half a hole": "532.6 (0.72), 536.7 (1.06), 542.2 (0.44)", "LAK, whole hole": "532.6 (0.64), 535.1 (0.97), 536.8 (0.86), 542.7 (0.33)"}, "edge_eV": {"r²SCAN, whole hole": 531.01, "r²SCAN, half a hole": 531.13, "LAK, whole hole": 530.88}, "mean_energy_eV": {"r²SCAN, whole hole": 538.29, "r²SCAN, half a hole": 538.42, "LAK, whole hole": 538.22}}, {"O": "atom 137", "neighbours_(and_how_many_O_each_metal_has)": "Ga at 2.00 Å (5 O), In at 2.06 Å (6 O), In at 2.11 Å (6 O), In at 2.20 Å (6 O)", "initial-state_shift_in_r²SCAN_eV": 0.07, "cross-section_in_Mb_at_every_0.5_eV_from_528_eV": {"r²SCAN, whole hole": "0.00 0.00 0.00 0.00 0.00 0.01 0.03 0.07 0.16 0.34 0.61 0.83 0.89 0.83 0.71 0.65 0.74 0.85 0.86 0.83 0.82 0.82 0.82 0.77 0.71 0.66 0.58 0.52 0.50 0.46 0.40 0.36 0.36 0.36 0.33 0.27 0.23 0.23 0.26 0.27 0.30"}, "peaks_in_eV_(and_Mb)": {"r²SCAN, whole hole": "533.9 (0.89), 536.7 (0.87)", "r²SCAN, half a hole": "533.6 (0.88), 538.9 (1.02)", "LAK, whole hole": "534.0 (0.84), 536.7 (0.85)"}, "edge_eV": {"r²SCAN, whole hole": 532.28, "r²SCAN, half a hole": 532.16, "LAK, whole hole": 532.26}, "mean_energy_eV": {"r²SCAN, whole hole": 538.63, "r²SCAN, half a hole": 538.93, "LAK, whole hole": 538.65}}, {"O": "atom 155", "neighbours_(and_how_many_O_each_metal_has)": "Ga at 1.86 Å (5 O), Zn at 2.01 Å (5 O), In at 2.13 Å (6 O)", "initial-state_shift_in_r²SCAN_eV": -0.76, "cross-section_in_Mb_at_every_0.5_eV_from_528_eV": {"r²SCAN, whole hole": "0.00 0.00 0.00 0.00 0.02 0.05 0.10 0.19 0.33 0.48 0.60 0.68 0.76 0.81 0.79 0.78 0.81 0.86 0.82 0.89 0.91 0.88 0.87 0.76 0.59 0.46 0.43 0.43 0.43 0.40 0.35 0.36 0.34 0.32 0.36 0.35 0.32 0.32 0.33 0.32 0.32"}, "peaks_in_eV_(and_Mb)": {"r²SCAN, whole hole": "534.5 (0.81), 536.4 (0.86), 537.8 (0.92), 545.2 (0.37)", "r²SCAN, half a hole": "536.0 (0.89), 538.8 (1.23)", "LAK, whole hole": "534.6 (0.80), 536.3 (0.82), 537.9 (0.89), 545.1 (0.36)"}, "edge_eV": {"r²SCAN, whole hole": 531.74, "r²SCAN, half a hole": 531.56, "LAK, whole hole": 531.72}, "mean_energy_eV": {"r²SCAN, whole hole": 538.51, "r²SCAN, half a hole": 538.84, "LAK, whole hole": 538.5}}, {"O": "atom 121", "neighbours_(and_how_many_O_each_metal_has)": "Zn at 1.91 Å (4 O), In at 2.16 Å (5 O), In at 2.24 Å (6 O), In at 2.33 Å (6 O)", "initial-state_shift_in_r²SCAN_eV": 0.1, "cross-section_in_Mb_at_every_0.5_eV_from_528_eV": {"r²SCAN, whole hole": "0.00 0.00 0.00 0.00 0.00 0.01 0.03 0.09 0.25 0.58 0.99 1.25 1.22 1.02 0.81 0.71 0.66 0.60 0.58 0.64 0.80 0.83 0.66 0.53 0.48 0.40 0.33 0.29 0.29 0.29 0.29 0.32 0.34 0.32 0.30 0.34 0.41 0.45 0.43 0.41 0.41"}, "peaks_in_eV_(and_Mb)": {"r²SCAN, whole hole": "533.7 (1.27), 538.3 (0.85), 546.5 (0.45)", "r²SCAN, half a hole": "533.9 (1.31), 538.1 (1.08), 543.5 (0.40)", "LAK, whole hole": "533.6 (1.24), 538.3 (0.82)"}, "edge_eV": {"r²SCAN, whole hole": 532.01, "r²SCAN, half a hole": 531.89, "LAK, whole hole": 531.93}, "mean_energy_eV": {"r²SCAN, whole hole": 538.3, "r²SCAN, half a hole": 538.44, "LAK, whole hole": 538.25}}], "mean_spectrum_of_those_atoms": {"cross-section_in_Mb_at_every_0.5_eV_from_528_eV": {"r²SCAN, whole hole": "0.00 0.00 0.00 0.00 0.01 0.04 0.10 0.21 0.35 0.54 0.72 0.85 0.90 0.88 0.81 0.75 0.71 0.72 0.72 0.74 0.77 0.75 0.69 0.64 0.58 0.51 0.46 0.42 0.40 0.38 0.36 0.35 0.33 0.32 0.31 0.31 0.31 0.33 0.34 0.36 0.37", "r²SCAN, half a hole": "0.00 0.00 0.00 0.01 0.03 0.07 0.14 0.24 0.37 0.52 0.66 0.79 0.89 0.91 0.89 0.86 0.82 0.82 0.83 0.88 0.94 0.95 0.90 0.83 0.76 0.69 0.62 0.56 0.51 0.46 0.44 0.43 0.40 0.38 0.36 0.36 0.37 0.38 0.39 0.40 0.41", "LAK, whole hole": "0.00 0.00 0.00 0.00 0.01 0.05 0.12 0.21 0.36 0.54 0.72 0.84 0.89 0.88 0.80 0.73 0.69 0.69 0.69 0.71 0.73 0.72 0.67 0.61 0.55 0.49 0.45 0.42 0.39 0.37 0.35 0.34 0.33 0.32 0.31 0.30 0.31 0.32 0.34 0.35 0.36"}, "peaks_in_eV_(and_Mb)": {"r²SCAN, whole hole": "534.1 (0.90), 538.1 (0.77)", "r²SCAN, half a hole": "534.4 (0.91), 538.3 (0.96)", "LAK, whole hole": "534.1 (0.90), 538.1 (0.74)"}, "edge_eV": {"r²SCAN, whole hole": 531.67, "r²SCAN, half a hole": 531.56, "LAK, whole hole": 531.64}, "mean_energy_eV": {"r²SCAN, whole hole": 538.39, "r²SCAN, half a hole": 538.62, "LAK, whole hole": 538.36}}, "run_times": ["r²SCAN ground state, with core levels and field gradients, in VASP (174 atoms): 671 s on 16 vCPUs (Intel Xeon).", "r²SCAN single point with a core hole, and its absorption at that density, in VASP, 8 runs (174 atoms): 1,515 to 3,281 s each on 16 vCPUs (AMD EPYC, Intel Xeon).", "r²SCAN single point with half a core hole, and its absorption at that density, in VASP, 8 runs (174 atoms): 1,536 to 2,382 s each on 16 vCPUs (AMD EPYC, Intel Xeon).", "LAK single point with a core hole, and its absorption at that density, in VASP, 8 runs (174 atoms): 1,618 to 2,951 s each on 16 vCPUs (AMD EPYC, Intel Xeon).", "LAK ground state, with core levels and field gradients, in VASP (174 atoms): 831 s on 16 vCPUs (AMD EPYC)."]}